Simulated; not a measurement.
{"series": "added Cl (3/2 for each (1×1) cell), on bare close-packed faces of the class: metal", "what_changes": "the material, and with it the slab's cell and thickness", "about": "These values are gathered from the members' own records, and the series may have further members that aren't given here. A pair of members is compared in the methods that have both. The methods disagree on it if two put it in opposite orders, each by more than any stated margin, and it's otherwise too close to tell if one is within that margin. Signs are counted likewise. A percentage is null where the mean size is within the margin. Agreement between methods doesn't show that they're right.", "quantities": [{"quantity": "the mean energy of 1/2 Cl₂(g) → Cl(surface), in eV", "methods_and_checks": ["r²SCAN+rVV10, on the lowest structures that a search on learned potentials and DFT's relaxations found. A mean or a change counts from the starting surface. RPBE and rev-vdW-DF2 are single points on the r²SCAN+rVV10 structures and lattice, and of those only rev-vdW-DF2 has dispersion. The cell keeps the untreated lattice, so a modified layer can be strained. Energies have no zero-point, thermal or spin–orbit terms, and none is a barrier. Against measurements, r²SCAN+rVV10 overbound atoms on metals by a mean 12% of their bonds (28% for halogens), where RPBE erred by 5%, and its shifts of levels were off by 38%. Both missed our marks."], "members": [{"member": "bare Ag(111), at 20.8 per nm²", "note": "Back bonds broken in the cell: 81. Added atoms that lie beneath a neighbour: 14. Atoms other than H, N, O, S and halogens that lie over 1.2 Å from the starting places that they best match: 14 Ag (up to 7.4 Å; 8 lifted by over 1.5 Å, and at most 7.3). With so many moved, another matching of the atoms could give far fewer broken and new bonds. New bonds among the surface's own atoms: 3 Ag–Ag.", "r²SCAN+rVV10": -1.44, "RPBE": -0.88, "rev-vdW-DF2": -1.16}, {"member": "bare Au(111), at 20.6 per nm²", "note": "Back bonds broken in the cell: 45. Added atoms that lie beneath a neighbour: 6. Atoms other than H, N, O, S and halogens that lie over 1.2 Å from the starting places that they best match: 6 Au (up to 6.5 Å; 6 lifted by over 1.5 Å, and at most 6.1). New bonds among the surface's own atoms: 1 Au–Au.", "r²SCAN+rVV10": -0.77, "RPBE": -0.38, "rev-vdW-DF2": -0.65}, {"member": "bare Ti(0001), at 20.2 per nm²", "note": "Back bonds broken in the cell: 36. Added atoms that lie beneath a neighbour: 11. Atoms other than H, N, O, S and halogens that lie over 1.2 Å from the starting places that they best match: 9 Ti (up to 4.6 Å; 6 lifted by over 1.5 Å, and at most 3.6). With so many moved, another matching of the atoms could give far fewer broken and new bonds. New bonds among the surface's own atoms: 8 Ti–Ti. Its own record lists a doubt.", "r²SCAN+rVV10": -3.05, "RPBE": -2.29, "rev-vdW-DF2": -2.8}], "agreement": {"margin": 0.03, "all methods": {"on_each_member's_sign": {"agree": 3, "disagree": 0}, "on_each_pair's_order": {"agree": 3, "disagree": 0}}, "RPBE against r²SCAN+rVV10": {"on_each_member's_sign": {"agree": 3, "disagree": 0}, "on_each_pair's_order": {"agree": 3, "disagree": 0}, "mean_difference": 0.57, "mean_absolute_difference_as_percent_of_the_mean_size": 32.5, "mean_absolute_difference_in_changes_between_members_as_percent_of_their_mean_size": 16.2}, "rev-vdW-DF2 against r²SCAN+rVV10": {"on_each_member's_sign": {"agree": 3, "disagree": 0}, "on_each_pair's_order": {"agree": 3, "disagree": 0}, "mean_difference": 0.217, "mean_absolute_difference_as_percent_of_the_mean_size": 12.4, "mean_absolute_difference_in_changes_between_members_as_percent_of_their_mean_size": 7.0}}}, {"quantity": "the change of the work function, in eV", "methods_and_checks": ["r²SCAN+rVV10, on the lowest structures that a search on learned potentials and DFT's relaxations found. A mean or a change counts from the starting surface. RPBE and rev-vdW-DF2 are single points on the r²SCAN+rVV10 structures and lattice, and of those only rev-vdW-DF2 has dispersion. The cell keeps the untreated lattice, so a modified layer can be strained. Energies have no zero-point, thermal or spin–orbit terms, and none is a barrier. Against measurements, r²SCAN+rVV10 overbound atoms on metals by a mean 12% of their bonds (28% for halogens), where RPBE erred by 5%, and its shifts of levels were off by 38%. Both missed our marks. A rebuilt layer's shift of levels depends on the structure that its search ended in, which all the methods share. In 76 such layers a second search moved it by a mean 22% (0.24 eV) in r²SCAN+rVV10, and by up to 2 eV, with a change of sign. It moved 78 plain overlayers' shifts by a mean 4%, and seven of those by 0.05 to 0.5 eV."], "members": [{"member": "bare Ag(111), at 20.8 per nm²", "r²SCAN+rVV10": 1.29, "RPBE": 1.27, "rev-vdW-DF2": 1.13}, {"member": "bare Au(111), at 20.6 per nm²", "r²SCAN+rVV10": 1.55, "RPBE": 1.53, "rev-vdW-DF2": 1.34}, {"member": "bare Ti(0001), at 20.2 per nm²", "note": "Its own record lists a doubt.", "r²SCAN+rVV10": 0.78, "RPBE": 0.49, "rev-vdW-DF2": 0.28}], "agreement": {"margin": 0.03, "all methods": {"on_each_member's_sign": {"agree": 3, "disagree": 0}, "on_each_pair's_order": {"agree": 3, "disagree": 0}}, "RPBE against r²SCAN+rVV10": {"on_each_member's_sign": {"agree": 3, "disagree": 0}, "on_each_pair's_order": {"agree": 3, "disagree": 0}, "mean_difference": -0.11, "mean_absolute_difference_as_percent_of_the_mean_size": 9.1, "mean_absolute_difference_in_changes_between_members_as_percent_of_their_mean_size": 35.1}, "rev-vdW-DF2 against r²SCAN+rVV10": {"on_each_member's_sign": {"agree": 3, "disagree": 0}, "on_each_pair's_order": {"agree": 3, "disagree": 0}, "mean_difference": -0.29, "mean_absolute_difference_as_percent_of_the_mean_size": 24.0, "mean_absolute_difference_in_changes_between_members_as_percent_of_their_mean_size": 44.2}}}]}